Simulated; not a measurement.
{"formula": "Tl6PbCl8", "space_group": "R-3", "property": "spin–orbit splittings at the band edges", "method": {"name": "r²SCAN with spin–orbit coupling", "program": "dft", "known_error": "In our tests on 11 semiconductors with no atom heavier than tellurium, r²SCAN's split-off energies were typically 5% under the measured ones (in Carrier and Wei, arXiv:cond-mat/0403409), while its gaps are usually too narrow, and its spin splittings have had only one test against measurement (Sakano et al., arXiv:1205.3005)."}, "notes": ["The bands, and so the gap, were made self-consistent with spin–orbit coupling, with no atom moved.", "The crystal has an inversion, which with time reversal keeps every level twofold, so no band's spins are split.", "The ground state's gap with the coupling is from another run, whose band edges were sought in another way.", "Coordinates of k are in the reciprocal axes of the conventional cell.", "The remaining notes are on the crystal's structure and ground state.", "Without spin–orbit coupling, the gap in r²SCAN+rVV10 of a halide of Tl or Pb is typically about 10% too narrow.", "With spin–orbit coupling a gap in r²SCAN+rVV10 is usually too narrow, so it needn't be nearer the real one than the gap without."], "values": {"r²SCAN_gap_without_the_coupling_eV": 3.62, "r²SCAN_gap_with_the_coupling_eV": 3.17, "valence_top_at": "near k = (0.44, 0.13, 0.25)", "conduction_bottom_at": "near k = (0.02, 0, 0.58)", "valence_spin_splitting_meV": 0, "valence_spin_splitting_coefficient_α_eV_Å": 0, "conduction_spin_splitting_meV": 0, "conduction_spin_splitting_coefficient_α_eV_Å": 0}, "structure": {"cell": {"a": 9.352, "c": 18.593}, "sites": [["Tl", "18f", 0.0148, 0.4043, 0.92], ["Pb", "3a", 0, 0, 0], ["Cl", "6c", 0, 0, 0.33], ["Cl", "18f", 0.0018, 0.2545, 0.0866]], "relaxed_in": "r²SCAN+rVV10", "starting_structure": "a calculated one from the Alexandria database"}, "ground_state": {"method": "r²SCAN+rVV10", "program": "dft", "energy_above_hull_meV_per_atom": 42, "magnetic_order": "none"}, "notes_on_the_results": {"notes": ["Without the coupling, neither edge is a threefold level that lies clear of the other bands, so no split-off energy is given."]}, "run_times": {"this_property": ["r²SCAN single point, 2 runs (15 atoms): 13 s (3×3×3 k-mesh) and 24 s (80 k-points) on 4 vCPUs (Intel Xeon).", "r²SCAN single point with band energies, 3 runs (15 atoms, 3×3×3 k-mesh): from 9 s (bands at 45 k-points) to 10 s (bands at 80 k-points) on 16 vCPUs, summing to 28 s.", "r²SCAN+SOC single point with band energies (15 atoms, 3×3×3 k-mesh, with a search for the band edges over many further k-points): 28 s on 16 vCPUs (Intel Xeon).", "Together these used 17 vCPU-minutes."]}}